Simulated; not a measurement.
{"formula": "V5WMo6", "space_group": "Immm", "property": "plasma frequency and Fermi velocity", "method": {"name": "r²SCAN", "program": "The DFT code and BoltzTraP2 26.3.1", "known_error": "In our tests on 28 metals, its plasma frequencies missed the measured ones by 13% in the median and were mostly too high, most of all in the magnets Fe and FeSn, at 1.7 and 2.6 times the measured."}, "notes": ["BoltzTraP2 interpolated the bands from 1331 irreducible k-points. The sums over the Fermi surface are at 300 K, without spin–orbit coupling. The plasma frequency is Drude's, unscreened. All electrons are taken to have one mean free path λ, which isn't calculated. Correlations that make electrons heavier are left out."], "structure": {"cell": {"a": 4.356, "b": 6.145, "c": 13.051}, "sites": [["V", "2a", 0, 0, 0], ["V", "4i", 0, 0, 0.3327], ["V", "4j", 0.5, 0, 0.1669], ["W", "2d", 0.5, 0, 0.5], ["Mo", "4h", 0, 0.2533, 0.5], ["Mo", "8l", 0, 0.2483, 0.1679]], "relaxed_in": "r²SCAN", "starting_structure": "a calculated one from the Alexandria database"}, "values": {"plasma_frequency_eV": 7.1, "rms_fermi_velocity_1e5_m_per_s": 7.29, "resistivity_times_mean_free_path_1e-16_ohm_m2": 7.46, "lowest_plasma_frequency_eV": 6.59, "highest_plasma_frequency_eV": 7.51, "resistivity_times_mean_free_path_along_best_axis_1e-16_ohm_m2": 6.77, "resistivity_times_mean_free_path_along_worst_axis_1e-16_ohm_m2": 8.58}, "ground_state": {"method": "r²SCAN", "program": "dft", "energy_above_hull_meV_per_atom": 3, "magnetic_order": "none"}, "notes_on_the_results": {"notes": ["The plasma frequency is 7.51 eV along b, 7.15 along c and 6.59 along a, with a root mean square of 7.10. On their own k-mesh, these sums have 0.53 states per eV and atom at the Fermi level.", "The resistivity times λ is 6.77 × 10⁻¹⁶ Ω m² along b, 7.26 along c and 8.58 along a, with a harmonic mean of 7.46."]}, "run_times": {"this_property": ["r²SCAN single point with band energies, 8 runs (12 atoms, 243 k-points): from 10 s (bands at 77 k-points) to 27 s (bands at 665 k-points) on 16 vCPUs (AMD EPYC), summing to 2.6 min.", "BoltzTraP2, band interpolation and Boltzmann transport, 4 runs (12 atoms): from 11 s (11 bands, 77 irreducible k-points) to 26 s (12 bands, 1,331 irreducible k-points) on 4 vCPUs (AMD EPYC), summing to 66 s.", "Together these used 45 vCPU-minutes."]}}